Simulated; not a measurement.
{"formula": "TiRuRhZn", "space_group": "P4mm", "property": "optical response and colour of a metal", "method": {"name": "r²SCAN", "program": "dft", "known_error": "In our tests on 21 metals, its reflectance near 633 nm missed the measured one by 4 percentage points in the median, but by 19 to 28 in copper, TiN and AuAl₂, and in an earlier test by 38 in VN."}, "notes": ["The spectrum is that of independent particles, without local fields or spin–orbit coupling. The free electrons' damping isn't calculated, but taken as 0.1 eV. The transitions between bands are smeared by 0.1 eV, and their lifetimes, which would smooth peaks and dips, are left out.", "A reflectance is a flat surface's at normal incidence, and the colour is that of its mirror reflection in daylight. They and ε are means over polarisations. The film is free-standing and has that mean ε, and the sunlight is AM1.5G. The sphere is far smaller than the wavelength, and a value for a range is a mean over photon energy.", "The lowest plasmon is taken as the first energy at which ε₁ rises through zero with an ε₂ under 2, or under 5 if that zero is sharp. The strongest peak of energy loss can lie far higher. Over 8 eV ε₁ often grazes zero, so the plasmon can be many eV wide, and another zero could have counted. Its energy hasn't been tested against measurement."], "values": {"unscreened_plasma_energy_of_free_electrons_eV": 4.62, "least_unscreened_plasma_energy_over_polarisations_eV": 4.41, "polarisation_of_plasmon_and_onset": "none, as they are those of the mean ε", "lowest_plasmon_eV": 12.78, "interband_onset_eV": null, "reflectance_percent": {"450 nm": 56, "550 nm": 53, "633 nm": 54, "650 nm": 54}, "permittivity_at_633_nm": {"ε1": 9.5, "ε2": 27}, "interband_ε2": {"0.5 eV": 57, "0.75 eV": 31, "1 eV": 24, "1.25 eV": 15, "1.5 eV": 17, "2 eV": 25, "3 eV": 22, "5 eV": 11}, "colour_CIELAB": {"L*": 78, "a*": 1, "b*": -2, "C*": 2}, "sunlight_absorbed_by_an_opaque_piece_percent": 44, "daylight_through_a_10_nm_film_percent": 17, "width_of_hyperbolic_range_eV": 0.0, "absorption_of_a_small_sphere_in_water_um2_per_um3": {"400 to 700 nm": 9.0, "700 to 1350 nm": 5.3}, "mean_interband_ε2_from_800_to_2500_nm": 25}, "structure": {"cell": {"a": 3.057, "c": 5.944}, "sites": [["Ti", "1a", 0, 0, 0], ["Ru", "1b", 0.5, 0.5, 0.2405], ["Rh", "1b", 0.5, 0.5, 0.7379], ["Zn", "1a", 0, 0, 0.4912]], "relaxed_in": "r²SCAN", "starting_structure": "a calculated one from the Alexandria database"}, "ground_state": {"method": "r²SCAN", "program": "dft", "energy_above_hull_meV_per_atom": 35, "magnetic_order": "none"}, "notes_on_the_results": {"notes": ["The free electrons' plasma energy is 4.62 eV (4.7 across c and 4.4 along c). The mean ε₁ first rises through zero at 1.19 eV, but with an ε₂ of 17 that is too damped to count as a plasmon. The lowest zero that is sharp, or has little loss, is the plasmon at 12.78 eV.", "Up to 8 eV, the mean ε₂ of the transitions between bands has a local peak of 27 at 2.6 eV. It is already over 1 at 0.3 eV, the lowest energy that is looked at, so no onset is given. A clear window, in which it stays under 1 just above the plasmon, is looked for only where the plasmon lies under 5 eV.", "At 633 nm, depending on the polarisation, it reflects 54% across c and 56% along c, a contrast of 2 points.", "Between 0.5 and 5 eV, a small sphere of it in water absorbs with its most prominent peak at 1.20 eV, where its cross-section for each volume is 7.2 μm² per μm³ and ε is 0.06 + 17i for the polarisation that absorbs most. By 5 eV that cross-section has risen further, to 46. The sphere's plasmon needs ε₁ near −3.5 and a small ε₂.", "From 3.47 eV to 3.62 eV, ε₁ is negative for one polarisation and positive for another, and that is the widest of several such stretches. But to count as hyperbolic it has to be larger in size than ε₂ in both, and no such range is 0.05 eV wide. Within that stretch it comes nearest at 3.56 eV, where ε is 0.70 + 22i across c and −2.1 + 24i along c."]}, "run_times": {"this_property": ["r²SCAN single point with independent-particle optics (4 atoms, 980 k-points, 245-point k-mesh for the optics, 62 bands, k·p interpolation between the k-points): 40 s on 4 vCPUs (AMD EPYC)."]}}